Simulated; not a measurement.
{"formula": "Li6CoO4", "space_group": "P4_2/nmc", "property": "Bader charges", "method": {"name": "r²SCAN+U (U = 2.3 eV on Co), with Bader's analysis of the density", "program": "our DFT code", "known_error": "In our tests on over 100 crystals, our DFT code's and VASP's mean charges of an element differed by 0.01 e in the median, and by about 0.3 e at most, in perchlorates, where our DFT code's match a calculation with all the electrons."}, "notes": ["A Bader charge is not an oxidation state: in a salt it's usually smaller, and in an alloy it also counts how the atoms share the space.", "Our own script averages the atoms' charges, and gives any maximum of the density on a bond between two like atoms of a non-metal or metalloid to those atoms.", "The remaining notes are on the crystal's structure and ground state.", "In our tests on oxides, the gap in r²SCAN with a U missed measured ones by 0.5 eV on average, and was about as often too wide as too narrow.", "r²SCAN+U can choose the wrong magnetic order, or give one to a crystal that really has none."], "caution": "The crystal's structure or ground state is in some doubt; see the notes after the results.", "values": {"mean_charges_e": {"Li": 0.87, "Co": 1.2, "O": -1.61}, "mean_basin_volumes_Å3": {"Li": 2.9, "Co": 11.9, "O": 17.1}}, "structure": {"origin_choice": 2, "cell": {"a": 6.503, "c": 4.622}, "sites": [["Li", "4d", 0.25, 0.25, 0.2055], ["Li", "8f", 0.5318, 0.4682, 0.25], ["Co", "2a", 0.75, 0.25, 0.75], ["O", "8g", 0.25, 0.0142, 0.4666]], "relaxed_in": "r²SCAN+U (U = 2.3 eV on Co)", "starting_structure": "a calculated one from the Materials Project"}, "ground_state": {"method": "r²SCAN+U", "program": "our DFT code", "energy_above_hull_meV_per_atom": 0, "magnetic_order": "antiferromagnetic"}, "notes_on_the_results": {"notes": ["The remaining notes are on the crystal's structure and ground state.", "The lowest calculated mixture of competing phases rests on the fitted energy of Co, with which that metal's compounds are usually off by 0.1 eV for each of its atoms, and seldom by over 0.3. Alloys and other metal-rich compounds of Co are left out in r²SCAN+U, and one of them might lower the mixture."]}, "run_times": {"this_property": ["Our DFT code, r²SCAN+U single point with Bader charges (44 atoms, 96 k-points, spin-polarised): 27 s on 16 vCPUs (AMD EPYC)."]}}